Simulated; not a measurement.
{"formula": "Sr3AlO4F", "space_group": "I4/mcm", "property": "relaxed structure and formation energy", "method": {"name": "r²SCAN", "program": "dft", "known_error": "On oxides and halides in our tests, it missed measured formation enthalpies by 0.07 eV per atom and volumes by 1% on average. Its competing phases and elements may have used any of our builds. Put on one zero, their energies agreed within 0.13 meV per atom in nine of ten, but about one magnetic run in fifty ended in another state."}, "notes": ["A learned potential took the relaxation's first steps, and DFT finished it. No distortion of lower symmetry was looked for, except any that an order of spins or orbitals brings, so the crystal may be unstable against one.", "The hull is built from a list of measured and predicted phases of these elements, in the same method. Most of those were relaxed by a learned potential and then loosely by DFT, which in a few left the potential's cell as it was.", "A label such as Sr1 counts that element's sites, in the structure's order.", "The formation energy is relative to fcc Sr (ferromagnetic in r²SCAN, unlike the real metal; the moments lower that metal by about 8 meV per Sr atom), fcc Al, O₂ molecules and F₂ molecules.", "Our list of phases has no other structure of this formula, so none was compared.", "The gap in r²SCAN is typically 20 to 30% too narrow, by our tests."], "structure": {"cell": {"a": 6.754, "c": 11.158}, "sites": [["Sr", "4a", 0, 0, 0.25], ["Sr", "8h", 0.1677, 0.6677, 0], ["Al", "4b", 0, 0.5, 0.25], ["O", "16l", 0.1426, 0.6426, 0.3517], ["F", "4c", 0, 0, 0]], "relaxed_in": "r²SCAN", "before_relaxation": {"source": "a calculated one from the Materials Project", "space_group": "I4/mcm", "cell": {"a": 6.836, "c": 11.263}, "sites": [["Sr", "4a", 0, 0, 0.25], ["Sr", "8h", 0.1687, 0.6687, 0], ["Al", "4b", 0, 0.5, 0.25], ["O", "16l", 0.1422, 0.6422, 0.3519], ["F", "4c", 0, 0, 0]]}}, "values": {"formation_energy_eV_per_atom": -3.351, "energy_above_hull_meV_per_atom": 0, "cohesive_energy_eV_per_atom": 5.71, "band_gap_eV": 5.05, "gap_is_direct": false, "least_direct_gap_eV": 5.41, "density_g_per_cm3": 4.86, "volume_Å3_per_atom": 14.14, "magnetic_order": "none", "dimensions_of_bonding": 3, "is_polar": false, "nearest_neighbours_Å": {"Al–O": 1.77, "Sr–O": 2.45, "Sr–F": 2.51}, "neighbours": {"Sr1": "2 F at 2.79 Å and 8 O at 2.84 Å", "Sr2": "6 O (2 at 2.45 and 4 at 2.68 Å) and 2 F at 2.51 Å", "Al": "4 O at 1.77 Å [AlO₄ tetrahedron, angles 100 to 114°]", "O": "1 Al at 1.77 Å and 5 Sr (1 at 2.45, 2 at 2.68 and 2 at 2.84 Å)", "F": "6 Sr (4 at 2.51 and 2 at 2.79 Å)"}, "shortest_distances_of_other_pairs_Å": {"Sr–Sr": 3.2, "Sr–Al": 3.22}, "lowest_mixture_of_other_formulas": [{"formula": "Sr10Al6O19", "space_group": "C2/c", "share_of_atoms": 0.648, "formation_energy_eV_per_atom": -3.199, "structure_is_from": "the Materials Project"}, {"formula": "SrO", "space_group": "Fm-3m", "share_of_atoms": 0.185, "formation_energy_eV_per_atom": -2.976, "structure_is_from": "the Materials Project"}, {"formula": "SrF2", "space_group": "Fm-3m", "share_of_atoms": 0.167, "formation_energy_eV_per_atom": -4.24, "structure_is_from": "the Materials Project"}], "energy_above_that_mixture_meV_per_atom": -20}, "notes_on_the_results": {"notes": ["Through its 8 O and 2 F, Sr1 shares faces with 8 Sr, edges with 4 Sr and 4 Al, and corners with 10 Sr. Through its 6 O and 2 F, Sr2 shares faces with 9 Sr, edges with 2 Al, and corners with 6 Sr and 2 Al. Through its 4 O, Al shares edges with 8 Sr, and corners with 4 Sr.", "The relaxed crystal is itself among the listed phases, one from the Materials Project, and the Materials Project or the COD lists a sample in its space group.", "No moments survive from a start with parallel spins.", "The band gap is indirect, from the zone-boundary point k = (0.5, 0.5, 0) to Γ. The least direct gap lies at Γ. Here k is in the reciprocal axes of the conventional cell."]}, "run_times": {"relaxation_and_ground_state": ["r²SCAN single point, 2 runs (18 atoms): 10 s (32 k-points, spin-polarised) and 10 s (144 k-points) on 4 vCPUs (AMD EPYC).", "r²SCAN relaxation (18 atoms, 32 k-points, 4 steps): 9 s on 4 vCPUs (AMD EPYC).", "r²SCAN single point with band energies, 3 runs (18 atoms, 32 k-points): from 6 s (bands at 12 k-points) to 11 s (bands at 42 k-points) on 4 vCPUs, summing to 25 s.", "Together these used 3.6 vCPU-minutes."]}}